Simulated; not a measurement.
{"step": "Ru(CH2CHCHCH2)* → Ru* + CH2CHCHCH2*", "face": "Ru(10-15)", "about": "Part of a network of reactions for the thermal atomic layer deposition of Ru on itself. The slab was cut from the crystal at rev-vdW-DF2's lattice (a = 2.711, c = 4.276 Å), and is 7.2 Å thick, with its lowest 50% of atoms held. It has narrow (0001) terraces, between steps of both close-packed sorts. In rev-vdW-DF2's tests of this slab with Cl, CO and an adatom, a finer k-mesh than the energies' moved an energy of adsorption by up to 0.01 eV (0.6%), a wider cell (where the site was the same) by 0.01 eV (0.6%), and more held layers by 0.13 eV (7.0%), where the percentages are of those energies' mean size.", "method": "Plane-wave PAW DFT in our DFT code. rev-vdW-DF2 made the structures and vibrations, from starts that learned potentials proposed, and r²SCAN+rVV10, optB88-vdW and RPBE are single points on those structures. optB88-vdW is close kin to rev-vdW-DF2, so their agreement shows little, and RPBE has no dispersion, so it binds large fragments too weakly. A star marks what is adsorbed. Each fragment is alone in its cell on a clean face, where a film that grows is crowded and rough. Energies are electronic, with no zero-point energy unless they say so. The slab is Ru80, with its lowest 40 atoms held, in a cell of 1.35 nm² by 22.5 Å, with a dipole correction. Its k-mesh is 2×2 shifted for structures and 3×3 for energies, which are extrapolated from a Gaussian smearing of 0.2 eV. Each energy had a search for lower electronic states. rev-vdW-DF2's also tested for a magnet, and the other methods have spin only where it found one. Wavenumbers are with the slab held still, so by the reduced mass the stretch of a bond to one of its atoms is too low, by up to about half where that atom is much the lighter. Reactants and products are each at their lowest found, and apart, from runs that aren't among those timed here. Atoms count as bonded within 1.22 times the sum of their covalent radii plus 0.1 Å, and hollows of different stacking aren't told apart.", "search": "The learned potential PET-MAD began 32 scans, and refined the lowest, which it also tried at 24 other places. Another learned potential climbed from 32 copies of the lowest tops. DFT tried 4 of the lowest paths, and a lower one may exist. Moves between sites and conformers are taken to be faster than the step. One calculator jumped between all these structures, which is the likely cause of any warning on its trajectory's energy.", "known_errors": ["Against 15 barriers of small molecules on Ru, Rh, Ir and NiAl, derived from measurements (three are those of functionals that match molecular beams, one of them RPBE), the mean absolute error was 0.41 eV (46% of the mean size) in rev-vdW-DF2, 0.50 (55%) in r²SCAN+rVV10, 0.35 (39%) in optB88-vdW and 0.16 (18%) in RPBE. On average rev-vdW-DF2 put the 7 from the gas 0.56 eV (77%) too low, the 5 splittings on the surface 0.29 eV (31%) too low and the 3 recombinations 0.28 eV (22%) too high. In rev-vdW-DF2, 29 differences between them of over 0.2 eV (0.87 on average) were 58% off, and 86% had the right sign. So rev-vdW-DF2 missed our pass mark (0.2 eV and 25%, with differences under 50% off and 85% right in sign). RPBE met it. Trends between faces are barely tested. No measured case had a halogen, a precursor or a large ligand, or was on Mo or a silicide.", "In all 26 whole reactions that were checked against tabulated enthalpies (of metal halides, carbonyls and RuO₄), all four methods put the way from the gaseous precursor to the film too far uphill, by a mean 1.6 to 1.9 eV a molecule (47% to 57% of the mean size). Their spread doesn't show this error, and how it's shared among the steps is unknown.", "A random 162 steps were searched again on PET-MAD alone, about three times as hard and from another seed. In rev-vdW-DF2 its top was over 0.1 eV lower (about 14% of a typical barrier) in 24, and that much higher in 11. Only 10 of the lower ones were converged saddles that lead to the products, and those were at most 0.5 eV lower.", "As a test of the program alone, VASP made r²SCAN+rVV10 single points on the same structures for 1099 steps of smaller fragments without spin. Its barriers differed from our DFT code's by a mean 0.004 eV (0.6% of their mean size), and by at most 0.03."], "outcome": "The top is a saddle that was converged on DFT's forces, with a negative curvature along its mode. DFT relaxations from its two sides gave the structures before and after it. Those could stop at 0.05 eV/Å, so either may be a shelf and no true minimum.", "top_above_the_reactants_eV": {"r²SCAN+rVV10": 0.95, "optB88-vdW": 0.77, "RPBE": 0.81}, "reaction_energy_eV": {"rev-vdW-DF2": -0.14, "r²SCAN+rVV10": -0.13, "optB88-vdW": -0.16, "RPBE": -0.21, "range": "0.08 eV, 50% of their mean size (0.03 eV without RPBE)", "signs": "agree"}, "rates": {"about": "By transition-state theory, at kT/h over the highest in free energy of the top and the two sides, with no tunnelling, diffusion or count of equivalent paths. Where two fragments meet, a constant is per site, and is to be multiplied by both coverages. The adsorbate's atoms vibrate harmonically on a rigid slab, with imaginary modes and those under 50 cm⁻¹ raised to that, which understates the entropy of what is loosely bound.", "°C": [200, 300, 400], "forward": {"rev-vdW-DF2_zero_point_change_to_the_top_eV": -0.02, "rev-vdW-DF2_prefactor_over_the_top_at_300_°C_per_s": "9.1e+12", "log10_rate_constant_per_s": {"rev-vdW-DF2": [4.4, 5.9, 7.0], "r²SCAN+rVV10": [3.0, 4.8, 6.0], "optB88-vdW": [5.0, 6.4, 7.4], "RPBE": [4.5, 6.0, 7.1], "range": [2.0, 1.6, 1.4], "range_without_RPBE": [2.0, 1.6, 1.4]}}, "backward": {"rev-vdW-DF2_zero_point_change_to_the_top_eV": -0.04, "rev-vdW-DF2_prefactor_over_the_top_at_300_°C_per_s": "7.8e+12", "log10_rate_constant_per_s": {"rev-vdW-DF2": [3.1, 4.8, 6.0], "r²SCAN+rVV10": [1.7, 3.7, 5.1], "optB88-vdW": [3.4, 5.1, 6.3], "RPBE": [2.4, 4.3, 5.6], "range": [1.7, 1.4, 1.2], "range_without_RPBE": [1.7, 1.4, 1.2]}}}, "in_rev-vdW-DF2": {"apart": {"Ru(CH2CHCHCH2)*": "Ru to 5 Ru; C to 2 Ru (×2); C to 1 Ru (×2)", "Ru*": "Ru to 5 Ru", "CH2CHCHCH2*": "C to 1 Ru (×2); C to 2 Ru (×2)"}, "along_the_path": {"before": {"eV_against_the_top_on_the_structures_mesh": -0.14, "parting_Ru1–C2_Å": 2.11, "bonded": "Ru to 5 Ru; C to 1 Ru (×3)"}, "top": {"eV_against_the_top_on_the_structures_mesh": 0.0, "parting_Ru1–C2_Å": 2.23, "bonded": "Ru to 5 Ru; C to 1 Ru (×2); C to 2 Ru"}, "after": {"eV_against_the_top_on_the_structures_mesh": -0.25, "parting_Ru1–C2_Å": 3.74, "bonded": "Ru to 5 Ru; C to 1 Ru (×4)"}}, "at_the_top": {"bonds_to_the_slab_Å": {"Ru1–Ru(s)": [2.49, 2.49, 2.54, 2.81, 2.82], "C5–Ru(s)": [2.15], "C7–Ru(s)": [2.5, 2.53], "C9–Ru(s)": [2.13]}, "own_bonds_Å": {"Ru1–C2": 2.23, "C2–C5": 1.46, "C5–C7": 1.44, "C7–C9": 1.44}, "bader_charge_e": -0.35, "bader_charges_e": {"Ru1": 0.05, "C2": -0.23, "C5": -0.12, "C7": -0.1, "C9": -0.17}, "work_function_eV": {"clean": 4.87, "with_it": 4.45}, "d_band_centre_of_the_bonded_atoms_when_clean_eV": -1.44, "largest_move_of_a_slab_atom_Å": 0.16, "wavenumbers_cm-1": "91i 62 84 94 97 184 270 276 291 415 485 540 605 650 731 845 856 875 915 1019 1039 1135 1201 1329 1367 1383 1429 2806 2966 2987 3028 3055 3071", "structure_Å": "Ru1 0.00 0.00 0.68; C2 -1.73 -0.16 2.08; H3 -1.27 -1.04 2.56; H4 -1.30 0.81 2.41; C5 -3.19 -0.20 2.10; H6 -3.67 -1.10 2.50; C7 -4.02 0.97 1.97; H8 -5.09 0.79 2.04; C9 -3.58 2.34 2.04; H10 -4.33 3.06 2.40; H11 -2.57 2.55 2.38; Ru(s) 0.98 0.10 -1.66; Ru(s) -1.10 -1.62 -0.86; Ru(s) -1.42 1.32 -0.88; Ru(s) 2.52 -1.07 0.02; Ru(s) 2.24 1.57 0.02; Ru(s) -3.26 -0.36 -0.04; Ru(s) -3.67 2.34 -0.10"}}, "run_times": ["a search for a fragment's poses with the learned potential PET-MAD (91 atoms): 850 s on 16 vCPUs (AMD EPYC).", "a search for a step's saddles with the learned potential PET-MAD (91 atoms): 3,767 s on 16 vCPUs (Intel Xeon).", "rev-vdW-DF2 search for a saddle and its ends in our DFT code, with the learned potential PET-MAD choosing the steps, 2 runs (91 atoms): 766 to 2,168 s each on 16 vCPUs (AMD EPYC, Intel Xeon).", "rev-vdW-DF2 relaxation of a slab in our DFT code (80 atoms): 45 s on 16 vCPUs (AMD EPYC).", "rev-vdW-DF2 single point on a slab in our DFT code, with a search for lower electronic states, 3 runs (80 to 91 atoms): 29 to 472 s each on 16 vCPUs (AMD EPYC).", "r²SCAN+rVV10 single point on a slab in our DFT code, with a search for lower electronic states, 2 runs (80 to 91 atoms): 156 to 639 s each on 16 vCPUs (AMD EPYC, Intel Xeon).", "optB88-vdW single point on a slab in our DFT code, with a search for lower electronic states, 2 runs (80 to 91 atoms): 54 to 72 s each on 16 vCPUs (AMD EPYC).", "RPBE single point on a slab in our DFT code, with a search for lower electronic states, 2 runs (80 to 91 atoms): 37 to 49 s each on 16 vCPUs (AMD EPYC).", "searches for saddles and their ends with a learned potential, and not DFT (91 atoms): 21 s on one shared H100.", "rev-vdW-DF2 force constants of an adsorbate by finite differences in our DFT code, 2 runs (91 atoms): 814 to 858 s each on 16 vCPUs (AMD EPYC)."]}